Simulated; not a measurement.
{"formula": "Co2NiPdN", "space_group": "P4/mmm", "property": "orbital make-up of the electronic states", "method": {"name": "r²SCAN, with Löwdin's projections of the states", "program": "our DFT code", "known_error": "In our tests on 61 crystals, our DFT code and VASP agreed within 0.05 eV on a centre and 1 point on a share nine times in ten, but another choice of orbitals often changes a share by 10 to 60% of itself, and typically moves a centre by 0.1 eV, or by 0.3 for an early metal's d and 0.7 for a metal's p."}, "notes": ["Our DFT code projects the states on free atoms' orbitals, made orthogonal by Löwdin's method, and our own script averages over energy, so counts and shares are approximate.", "A shell's centre is the mean energy of the middle 80% of its filled states, over all its element's atoms, and its marks are the means around their 10% and 90% points. Its count includes its share of the bonds, so a formally empty shell has one too.", "What a shell has below the lowest energy that is counted, as in the 2s bands of N, O and F, is left out, so its count can be short.", "Energies are from the Fermi level, and states are counted down to −12 eV. A shell may have gaps between its marks, so its centre is a mean and needn't be a level. Weight in a distant band can pull a mark far out, and the centre too.", "Densities of states are of both spins, and are converged to about 5%, except beside narrow peaks and in dips. Those at the Fermi level are averaged over about 0.1 eV, so beside a steep edge they take in its tail.", "The rest of the states lies in shells that aren't named, such as most elements' outer s, or in no orbital, as between the atoms. Most metals' empty p shells aren't projected on, so their neighbours' counts and shares take in part of that weight.", "The remaining notes are on the crystal's structure and ground state.", "r²SCAN can give a metal moments that are too large, or that the real one lacks, and can choose the wrong order."], "structure": {"cell": {"a": 3.774, "c": 3.814}, "sites": [["Co", "2e", 0, 0.5, 0.5], ["Ni", "1a", 0, 0, 0], ["Pd", "1c", 0.5, 0.5, 0], ["N", "1b", 0, 0, 0.5]], "relaxed_in": "r²SCAN", "starting_structure": "a calculated one from the Alexandria database"}, "values": {"filled_shells": {"Co 3d": {"electrons_per_atom": 7.6, "centre_eV": -2.84, "lower_mark_eV": -5.5, "upper_mark_eV": -0.8}, "Ni 3d": {"electrons_per_atom": 8.7, "centre_eV": -2.23, "lower_mark_eV": -4.7, "upper_mark_eV": -0.8}, "Pd 4d": {"electrons_per_atom": 9.4, "centre_eV": -2.9, "lower_mark_eV": -4.6, "upper_mark_eV": -1.1}, "N 2p": {"electrons_per_atom": 4.4, "centre_eV": -6.76, "lower_mark_eV": -8.3, "upper_mark_eV": -2.4}}, "states_at_the_fermi_level_per_eV_per_atom": 0.68, "mean_states_per_eV_per_atom_in_ranges_from_the_fermi_level": {"−1.5 to 0 eV": 1.11, "−0.3 to 0 eV": 0.55, "0 to 0.3 eV": 1.1, "0 to 1.5 eV": 0.66}, "shares_at_the_fermi_level_percent": {"Co 3d": 53, "Ni 3d": 27, "Pd 4d": 13, "N 2p": 4, "the rest": 4}, "states_at_the_fermi_level_per_eV_per_atom_of_its_element": {"Co 3d": 0.9, "Ni 3d": 0.91, "Pd 4d": 0.44, "N 2p": 0.13}}, "ground_state": {"method": "r²SCAN", "program": "our DFT code", "energy_above_hull_meV_per_atom": 14, "magnetic_order": "ferromagnetic"}, "notes_on_the_results": {"notes": ["Within 1.5 eV of the Fermi level the density of states, per eV and atom and averaged over about 0.1 eV, is highest (1.89) at the lower end of that range. Within 1.5 eV of the Fermi level it is lowest (0.22) at the upper end of that range."]}, "run_times": {"this_property": ["Our DFT code, r²SCAN single point with density of states (5 atoms, 900 k-points, 17×17×17 k-mesh for the density of states, spin-polarised): 23 s on 16 vCPUs (AMD EPYC)."]}}